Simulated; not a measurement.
{"formula": "CaZn2Sb2", "space_group": "P-3m1", "property": "point defect", "of": {"defect": "interstitial Sb"}, "method": {"name": "r²SCAN+rVV10 supercell at one k-point, searched from several starting structures in PBEsol, corrected for its size, and set against HSE06's band edges", "program": "VASP 6.6.1, with our DFT code for the band edges and the permittivity, and pydefect 0.10.1 for the correction"}, "notes": ["Charges from −1 to −3 were calculated, in a supercell of 50 atoms whose images lie 10.7 Å apart. There, at one mean-value k-point, away from Γ, VASP relaxed nine defect structures with PBEsol, and then, with r²SCAN+rVV10, the best at each charge that the defect held. A relaxation stops, often at its first step in the second functional, once it is predicted to gain under 4 meV more in the first or 8 meV in the second, and that gain is counted. One that runs out of steps may have up to 50 meV left. The size correction (after Kumagai and Oba) uses a static permittivity of 19 to 22 by axis, from our DFT code's perturbation theory with r²SCAN. That functional gives this crystal a direct gap of only 0.16 eV, so the permittivity is a rough one, from a coarse k-mesh that avoids the points of high symmetry.", "Only its likeliest places were calculated, so a lower one may have been missed. Only the nearest neighbours are listed, so longer bonds may be left out.", "The remaining notes are on the crystal's structure and ground state.", "With spin–orbit coupling a gap in r²SCAN+rVV10 is usually too narrow, so it needn't be nearer the real one than the gap without."], "caution": "Some of these results are doubtful; see the notes after them.", "values": {"host_band_gap_eV": 0.5, "stable_charges": [0, -1], "further_charges_may_be_stable": true, "transition_levels": [{"charges": "0/-1", "above_valence_band_eV": 0.01, "below_conduction_band_eV": 0.49, "kind": "shallow acceptor"}], "formation_energy_with_fermi_level_at_valence_band_top_eV": {"0": 2.79, "-1": 2.8}, "formation_energy_with_fermi_level_in_mid_gap_eV": 2.55, "growth_for_these_energies": {"favours_the_defect": "most", "chemical_potentials_from_elements_at_0_K_eV": {"Sb": 0.0}, "in_equilibrium_with": ["elemental Sb"]}, "opposite_growth": {"chemical_potentials_from_elements_at_0_K_eV": {"Sb": -0.3}, "in_equilibrium_with": ["solid Ca₄Zn₅₁ from the Materials Project", "solid Ca₁₁Zn₆Sb₁₂ (structure by analogy)"], "adds_to_formation_energy_eV": 0.3}}, "structure": {"cell": {"a": 4.42, "c": 7.413}, "sites": [["Ca", "1a", 0, 0, 0], ["Zn", "2d", "1/3", "2/3", 0.3684], ["Sb", "2d", "1/3", "2/3", 0.7422]], "relaxed_in": "r²SCAN+rVV10", "starting_structure": "a measured one from the Crystallography Open Database"}, "ground_state": {"method": "r²SCAN+rVV10", "program": "our DFT code", "energy_above_hull_meV_per_atom": 0, "magnetic_order": "none"}, "notes_on_the_results": {"notes": ["Aligned by the mean electrostatic potential, HSE06's valence-band top lies 0.13 eV below r²SCAN+rVV10's, and its conduction-band bottom 0.24 eV above r²SCAN+rVV10's, whose gap is 0.14 eV with the supercell's settings. Spin–orbit coupling is left out, and may narrow that gap by up to a few tenths of an eV. Unless it is said below, a deep level stays put while those edges move, so its depth changes by that edge's shift.", "The level (0/−1) is shallow: no supercell had that charge, and a hydrogen-like model with a calculated band mass of 0.27 free-electron masses binds it by under 0.01 eV.", "At a charge of −1, it has 3 Zn at 2.57 to 2.63 Å, 1 Sb at 2.71 Å and 1 Ca at 3.13 Å, and one Sb atom has moved 1.1 Å away from it.", "No run was made at a charge of 0, so a deeper state there isn't ruled out. No run was made at a positive charge, since the search stops where PBEsol shows no level of the defect's own for more holes, so such a state isn't ruled out.", "With the Fermi level at the valence-band top, the formation energy is 4.82 eV at a charge of −2 and 5.91 eV at −3. By these runs those charges are never stable, and in a larger cell the defect may not keep them.", "The remaining notes are on the crystal's structure and ground state.", "In r²SCAN+rVV10, a gap as narrow as this crystal's is often half the real one, or less."], "on_the_method": {"known_error": "This sort of defect wasn't checked systematically, but donors' levels deeper than 0.1 eV were 0.4 eV from measured ones on average, and anion vacancies' 0.6 eV; formation energies were 0.5 eV off for Schottky and Frenkel pairs, nearly all in halides, and a like calculation of neutral oxygen vacancies was 0.8 eV off."}}, "run_times": {"this_property": ["Our DFT code, r²SCAN single point, 2 runs (5 atoms): 6 s (75 k-points) and 7 s (375 k-points) on 4 vCPUs (AMD EPYC).", "Our DFT code, r²SCAN single point with band energies, 3 runs (5 atoms, 240 k-points): from 7 s (bands at 3 k-points) to 18 s (bands at 139 k-points) on 4 vCPUs, summing to 33 s.", "Our DFT code, HSE06 single point (5 atoms, 144 k-points): 20 s on 16 vCPUs (AMD EPYC).", "Our DFT code, HSE06 single point with band energies (5 atoms, 144 k-points, bands at 4 k-points): 43 s on 16 vCPUs (AMD EPYC).", "Our DFT code, r²SCAN single point with band energies (5 atoms, 196 k-points, bands at 4 k-points): 7 s on 4 vCPUs (AMD EPYC).", "Our DFT code, r²SCAN DFPT permittivity and Born charges with their ground state (5 atoms, 75 k-points): 2.3 min on 4 vCPUs (AMD EPYC).", "Our DFT code, r²SCAN DFPT Γ-point phonons with their ground state (5 atoms, 75 k-points): 4.5 min on 4 vCPUs (AMD EPYC).", "pydefect, finite-size charge corrections, 12 runs: 2 s each on 4 vCPUs (AMD EPYC), summing to 24 s.", "Its runs, timed or not, include those on the perfect crystal, and any on an element, but not those behind its hull of competing phases."]}}